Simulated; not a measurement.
{"material": "amorphous Hf₁O₁.₂₂N₀.₅₂ on 4H-SiC", "family": "amorphous insulators on GaN and silicon carbide", "design": {"channel": "4H-SiC", "host": "Hf", "guest": "Hf", "share": 0.2, "nitrogen": 0.3}, "what": "one periodic stack of partly crystallised Hf₁O₁.₂₂N₀.₅₂ and 4H-SiC(0001), with two interfaces", "formula": "Hf36C120H24N22O51Si120", "method": "Quenched from the melt with the learned potential PET-MAD, and partly relaxed in r²SCAN with the channel's inner planes held. The barriers use this stack's line-up, HSE06 edges for the channel, and dielectric-dependent PBE0 edges for the vibrating glass. The channel is two mirrored halves, whose backs are capped with hydrogen and face each other across a gap.", "check_against_measurements": {"summary": "Barriers for holes were compared with 18 photoemission values from three groups, mostly of simple oxides on GaN. A change of insulator within one group's values was 0.63 eV off, against 1.03 eV for predicting no change, but among the metal oxides alone it was hardly better than predicting no change. Barriers for electrons failed the same check (1.6 eV off, no better than no change), and oxynitrides, the interface's own dipole and the other properties are unchecked.", "properties": {"barrier for holes": {"bar": "missed, with an error in a change of 0.63 eV, where 0.5 was allowed and predicting no change gives 1.03", "least_change_taken_as_resolved": "0.65 eV"}}, "failed": {"barrier for electrons": "an error in a change of 1.63 eV, against a bar of 0.50 and 1.60 for predicting no change"}}, "known_limit": "Against 12 measured cases on GaN and SiC, ten of this method's conduction edges were within about 0.8 eV, as often high as low. MgO's was about 3 eV too low, and that of an oxide of Al and Ti 1.5 eV too high. So a change in the barrier for electrons between insulators was no better than predicting none.", "caveats": ["By our own rule, a cell is partly crystallised if its cations' strongest Bragg peak is over half a perfect crystal's. Glassy ones have 0.15 to 0.4 of it, and some lie between.", "The hybrid's gaps of these glasses can miss those of real films by about 2 eV either way. Silica's is 9.9 eV against a measured 8.9 (Afanas'ev and Stesmans, 2000), and MgO's barriers on GaN are 2.3 eV for holes and 0.1 for electrons, against a measured 1.2 and 2.8 (Supardan and colleagues, 2019)."], "against_photoemission": "This very pair wasn't compared. In the check's HfO₂ on 4H-SiC, the insulator's conduction edge over the channel's valence edge is 0.23 eV above one group's measured value, and the barrier for holes is 0.57 eV above one group's measured value. Nitrogen moves the valence edge, and this design may miss by another amount.", "quench_ps": 13.8, "partly_crystallised": true, "strongest_bragg_peak_of_the_cations": 0.544, "barriers_ev": {"electrons": 0.626, "holes": 0.545}, "r2scan_gap_at_one_k_point_ev": 1.67, "largest_force_left_ev_angstrom": 0.066, "structure_from_learned_potential": {"lattice_angstrom": [[9.228, 5.328, 0.0], [-9.228, 5.328, 0.0], [0.0, 0.0, 43.83]], "sites_fractional": [["Si", 0.0019, 0.5086, 0.6241], ["Si", 0.1687, 0.8406, 0.6248], ["Si", 0.0004, 0.0077, 0.6277], ["Si", 0.1686, 0.3451, 0.6271], ["Si", 0.3373, 0.6747, 0.6246], ["Si", 0.3322, 0.1722, 0.626], ["Si", 0.4982, 0.5038, 0.6238], ["Si", 0.6657, 0.8479, 0.6248], ["Si", 0.4993, 0.0113, 0.624], ["Si", 0.6683, 0.34, 0.6248], ["Si", 0.8319, 0.6756, 0.6276], ["Si", 0.8369, 0.1777, 0.6252], ["C", 0.169, 0.674, 0.6109], ["C", 0.3315, 0.0069, 0.6106], ["C", 0.1661, 0.174, 0.6126], ["C", 0.3335, 0.5059, 0.6103], ["C", 0.4999, 0.8432, 0.6104], ["C", 0.4995, 0.3365, 0.6108], ["C", 0.6662, 0.6758, 0.6122], ["C", 0.8366, 0.0091, 0.6115], ["C", 0.6696, 0.1741, 0.6105], ["C", 0.8341, 0.509, 0.6115], ["C", 1.0, 0.8401, 0.6123], ["C", 0.0024, 0.3418, 0.6111], ["Si", 0.167, 0.6678, 0.5676], ["Si", 0.3327, 0.0012, 0.5675], ["Si", 0.1664, 0.1678, 0.5686], ["Si", 0.3329, 0.5004, 0.5676], ["Si", 0.5, 0.8348, 0.5675], ["Si", 0.4995, 0.3332, 0.5677], ["Si", 0.6669, 0.6685, 0.5683], ["Si", 0.8344, 0.0016, 0.568], ["Si", 0.6674, 0.1679, 0.5676], ["Si", 0.8334, 0.5018, 0.568], ["Si", 0.9997, 0.8346, 0.5684], ["Si", 0.0005, 0.3345, 0.5678], ["C", 0.1667, 0.5, 0.5535], ["C", 0.3333, 0.8333, 0.5535], ["C", 0.1667, 1.0, 0.5535], ["C", 0.3333, 0.3333, 0.5535], ["C", 0.5, 0.6667, 0.5535], ["C", 0.5, 0.1667, 0.5535], ["C", 0.6667, 0.5, 0.5535], ["C", 0.8333, 0.8333, 0.5535], ["C", 0.6667, 1.0, 0.5535], ["C", 0.8333, 0.3333, 0.5535], ["C", 0.0, 0.6667, 0.5535], ["C", 0.0, 0.1667, 0.5535], ["Si", 0.1667, 0.5, 0.5103], ["Si", 0.3333, 0.8333, 0.5103], ["Si", 0.1667, 1.0, 0.5103], ["Si", 0.3333, 0.3333, 0.5103], ["Si", 0.5, 0.6667, 0.5103], ["Si", 0.5, 0.1667, 0.5103], ["Si", 0.6667, 0.5, 0.5103], ["Si", 0.8333, 0.8333, 0.5103], ["Si", 0.6667, 1.0, 0.5103], ["Si", 0.8333, 0.3333, 0.5103], ["Si", 0.0, 0.6667, 0.5103], ["Si", 0.0, 0.1667, 0.5103], ["C", 0.1667, 0.6667, 0.496], ["C", 0.3333, 0.0, 0.496], ["C", 0.1667, 0.1667, 0.496], ["C", 0.3333, 0.5, 0.496], ["C", 0.5, 0.8333, 0.496], ["C", 0.5, 0.3333, 0.496], ["C", 0.6667, 0.6667, 0.496], ["C", 0.8333, 0.0, 0.496], ["C", 0.6667, 0.1667, 0.496], ["C", 0.8333, 0.5, 0.496], ["C", 0.0, 0.8333, 0.496], ["C", 0.0, 0.3333, 0.496], ["Si", 0.1667, 0.6667, 0.4529], ["Si", 0.3333, 0.0, 0.4529], ["Si", 0.1667, 0.1667, 0.4529], ["Si", 0.3333, 0.5, 0.4529], ["Si", 0.5, 0.8333, 0.4529], ["Si", 0.5, 0.3333, 0.4529], ["Si", 0.6667, 0.6667, 0.4529], ["Si", 0.8333, 0.0, 0.4529], ["Si", 0.6667, 0.1667, 0.4529], ["Si", 0.8333, 0.5, 0.4529], ["Si", 0.0, 0.8333, 0.4529], ["Si", 0.0, 0.3333, 0.4529], ["C", 1.0, 0.5, 0.4387], ["C", 0.1667, 0.8333, 0.4387], ["C", 0.0, 0.0, 0.4387], ["C", 0.1667, 0.3333, 0.4387], ["C", 0.3333, 0.6667, 0.4387], ["C", 0.3333, 0.1667, 0.4387], ["C", 0.5, 0.5, 0.4387], ["C", 0.6667, 0.8333, 0.4387], ["C", 0.5, 1.0, 0.4387], ["C", 0.6667, 0.3333, 0.4387], ["C", 0.8333, 0.6667, 0.4387], ["C", 0.8333, 0.1667, 0.4387], ["Si", 1.0, 0.5, 0.3955], ["Si", 0.1667, 0.8333, 0.3955], ["Si", 0.0, 0.0, 0.3955], ["Si", 0.1667, 0.3333, 0.3955], ["Si", 0.3333, 0.6667, 0.3955], ["Si", 0.3333, 0.1667, 0.3955], ["Si", 0.5, 0.5, 0.3955], ["Si", 0.6667, 0.8333, 0.3955], ["Si", 0.5, 1.0, 0.3955], ["Si", 0.6667, 0.3333, 0.3955], ["Si", 0.8333, 0.6667, 0.3955], ["Si", 0.8333, 0.1667, 0.3955], ["C", 0.1667, 0.6667, 0.3811], ["C", 0.3333, 0.0, 0.3811], ["C", 0.1667, 0.1667, 0.3811], ["C", 0.3333, 0.5, 0.3811], ["C", 0.5, 0.8333, 0.3811], ["C", 0.5, 0.3333, 0.3811], ["C", 0.6667, 0.6667, 0.3811], ["C", 0.8333, 0.0, 0.3811], ["C", 0.6667, 0.1667, 0.3811], ["C", 0.8333, 0.5, 0.3811], ["C", 0.0, 0.8333, 0.3811], ["C", 0.0, 0.3333, 0.3811], ["H", 0.1667, 0.6667, 0.3566], ["H", 0.3333, 0.0, 0.3566], ["H", 0.1667, 0.1667, 0.3566], ["H", 0.3333, 0.5, 0.3566], ["H", 0.5, 0.8333, 0.3566], ["H", 0.5, 0.3333, 0.3566], ["H", 0.6667, 0.6667, 0.3566], ["H", 0.8333, 0.0, 0.3566], ["H", 0.6667, 0.1667, 0.3566], ["H", 0.8333, 0.5, 0.3566], ["H", 0.0, 0.8333, 0.3566], ["H", 0.0, 0.3333, 0.3566], ["Si", 0.0021, 0.4999, 0.9997], ["Si", 0.1704, 0.8302, 0.0014], ["Si", 0.0011, 0.9964, 0.0004], ["Si", 0.1644, 0.3274, 0.9985], ["Si", 0.3338, 0.6633, 0.9978], ["Si", 0.3318, 0.1628, 0.9997], ["Si", 0.4976, 0.4978, 0.0075], ["Si", 0.6652, 0.8343, 0.9991], ["Si", 0.5018, 0.9968, 0.9986], ["Si", 0.6689, 0.3317, 0.9995], ["Si", 0.8346, 0.6642, 0.9999], ["Si", 0.8352, 0.1674, 0.9994], ["C", 0.1687, 0.6637, 0.0146], ["C", 0.337, 0.9996, 0.0138], ["C", 0.1661, 0.1633, 0.0144], ["C", 0.33, 0.4953, 0.0142], ["C", 0.5002, 0.8314, 0.014], ["C", 0.5006, 0.3312, 0.0137], ["C", 0.6667, 0.6669, 0.0131], ["C", 0.8339, 0.9986, 0.0133], ["C", 0.6673, 0.1646, 0.0138], ["C", 0.8334, 0.4985, 0.014], ["C", 0.0006, 0.8309, 0.0146], ["C", 0.0008, 0.3319, 0.014], ["Si", 0.1672, 0.6661, 0.0573], ["Si", 0.3342, 0.9997, 0.0572], ["Si", 0.166, 0.1657, 0.0573], ["Si", 0.3318, 0.4992, 0.0579], ["Si", 0.4999, 0.8336, 0.057], ["Si", 0.4999, 0.3323, 0.058], ["Si", 0.6671, 0.6676, 0.0579], ["Si", 0.8334, 0.0004, 0.0571], ["Si", 0.6671, 0.1661, 0.0571], ["Si", 0.8339, 0.4997, 0.0572], ["Si", 0.0004, 0.8331, 0.0576], ["Si", 0.9999, 0.3329, 0.0571], ["C", 0.1667, 0.5, 0.0717], ["C", 0.3333, 0.8333, 0.0717], ["C", 0.1667, 1.0, 0.0717], ["C", 0.3333, 0.3333, 0.0717], ["C", 0.5, 0.6667, 0.0717], ["C", 0.5, 0.1667, 0.0717], ["C", 0.6667, 0.5, 0.0717], ["C", 0.8333, 0.8333, 0.0717], ["C", 0.6667, 1.0, 0.0717], ["C", 0.8333, 0.3333, 0.0717], ["C", 0.0, 0.6667, 0.0717], ["C", 0.0, 0.1667, 0.0717], ["Si", 0.1667, 0.5, 0.1149], ["Si", 0.3333, 0.8333, 0.1149], ["Si", 0.1667, 1.0, 0.1149], ["Si", 0.3333, 0.3333, 0.1149], ["Si", 0.5, 0.6667, 0.1149], ["Si", 0.5, 0.1667, 0.1149], ["Si", 0.6667, 0.5, 0.1149], ["Si", 0.8333, 0.8333, 0.1149], ["Si", 0.6667, 1.0, 0.1149], ["Si", 0.8333, 0.3333, 0.1149], ["Si", 0.0, 0.6667, 0.1149], ["Si", 0.0, 0.1667, 0.1149], ["C", 0.1667, 0.6667, 0.1293], ["C", 0.3333, 0.0, 0.1293], ["C", 0.1667, 0.1667, 0.1293], ["C", 0.3333, 0.5, 0.1293], ["C", 0.5, 0.8333, 0.1293], ["C", 0.5, 0.3333, 0.1293], ["C", 0.6667, 0.6667, 0.1293], ["C", 0.8333, 0.0, 0.1293], ["C", 0.6667, 0.1667, 0.1293], ["C", 0.8333, 0.5, 0.1293], ["C", 0.0, 0.8333, 0.1293], ["C", 0.0, 0.3333, 0.1293], ["Si", 0.1667, 0.6667, 0.1723], ["Si", 0.3333, 0.0, 0.1723], ["Si", 0.1667, 0.1667, 0.1723], ["Si", 0.3333, 0.5, 0.1723], ["Si", 0.5, 0.8333, 0.1723], ["Si", 0.5, 0.3333, 0.1723], ["Si", 0.6667, 0.6667, 0.1723], ["Si", 0.8333, 0.0, 0.1723], ["Si", 0.6667, 0.1667, 0.1723], ["Si", 0.8333, 0.5, 0.1723], ["Si", 0.0, 0.8333, 0.1723], ["Si", 0.0, 0.3333, 0.1723], ["C", 1.0, 0.5, 0.1866], ["C", 0.1667, 0.8333, 0.1866], ["C", 0.0, 0.0, 0.1866], ["C", 0.1667, 0.3333, 0.1866], ["C", 0.3333, 0.6667, 0.1866], ["C", 0.3333, 0.1667, 0.1866], ["C", 0.5, 0.5, 0.1866], ["C", 0.6667, 0.8333, 0.1866], ["C", 0.5, 1.0, 0.1866], ["C", 0.6667, 0.3333, 0.1866], ["C", 0.8333, 0.6667, 0.1866], ["C", 0.8333, 0.1667, 0.1866], ["Si", 1.0, 0.5, 0.2298], ["Si", 0.1667, 0.8333, 0.2298], ["Si", 0.0, 0.0, 0.2298], ["Si", 0.1667, 0.3333, 0.2298], ["Si", 0.3333, 0.6667, 0.2298], ["Si", 0.3333, 0.1667, 0.2298], ["Si", 0.5, 0.5, 0.2298], ["Si", 0.6667, 0.8333, 0.2298], ["Si", 0.5, 1.0, 0.2298], ["Si", 0.6667, 0.3333, 0.2298], ["Si", 0.8333, 0.6667, 0.2298], ["Si", 0.8333, 0.1667, 0.2298], ["C", 0.1667, 0.6667, 0.2442], ["C", 0.3333, 0.0, 0.2442], ["C", 0.1667, 0.1667, 0.2442], ["C", 0.3333, 0.5, 0.2442], ["C", 0.5, 0.8333, 0.2442], ["C", 0.5, 0.3333, 0.2442], ["C", 0.6667, 0.6667, 0.2442], ["C", 0.8333, 0.0, 0.2442], ["C", 0.6667, 0.1667, 0.2442], ["C", 0.8333, 0.5, 0.2442], ["C", 0.0, 0.8333, 0.2442], ["C", 0.0, 0.3333, 0.2442], ["H", 0.1667, 0.6667, 0.2686], ["H", 0.3333, 0.0, 0.2686], ["H", 0.1667, 0.1667, 0.2686], ["H", 0.3333, 0.5, 0.2686], ["H", 0.5, 0.8333, 0.2686], ["H", 0.5, 0.3333, 0.2686], ["H", 0.6667, 0.6667, 0.2686], ["H", 0.8333, 0.0, 0.2686], ["H", 0.6667, 0.1667, 0.2686], ["H", 0.8333, 0.5, 0.2686], ["H", 0.0, 0.8333, 0.2686], ["H", 0.0, 0.3333, 0.2686], ["N", 0.9814, 0.5254, 0.8436], ["O", 0.8511, 0.8456, 0.9026], ["Hf", 0.9822, 0.3553, 0.6961], ["O", 0.1335, 0.9686, 0.9121], ["Hf", 0.4016, 0.2458, 0.7571], ["O", 0.8191, 0.6585, 0.8572], ["O", 0.6608, 0.3193, 0.9627], ["O", 0.8517, 0.7863, 0.7327], ["N", 0.7808, 0.2333, 0.7221], ["N", 0.6843, 0.0188, 0.9078], ["O", 0.7707, 0.26, 0.8476], ["Hf", 0.3489, 0.5363, 0.6915], ["O", 0.2717, 0.111, 0.791], ["N", 0.0317, 0.2343, 0.8386], ["Hf", 0.4124, 0.2063, 0.8669], ["Hf", 0.1461, 0.6384, 0.7519], ["O", 0.1737, 0.84, 0.6631], ["Hf", 0.8187, 0.4585, 0.8732], ["O", 0.4887, 0.4904, 0.6611], ["Hf", 0.0524, 0.9136, 0.7497], ["O", 0.7358, 0.9575, 0.7203], ["N", 0.9706, 0.5639, 0.7798], ["Hf", 0.5029, 0.8819, 0.7557], ["N", 0.1351, 0.8001, 0.7244], ["O", 0.064, 0.8646, 0.7937], ["O", 0.3263, 0.167, 0.6644], ["Hf", 0.7592, 0.8049, 0.6934], ["O", 0.982, 0.0529, 0.7739], ["N", 0.4565, 0.9263, 0.7141], ["Hf", 0.0127, 0.7813, 0.937], ["O", 0.1916, 0.528, 0.7179], ["Hf", 0.6585, 0.1728, 0.8079], ["Hf", 0.5099, 0.9604, 0.8708], ["Hf", 0.0298, 0.4149, 0.8118], ["O", 0.5486, 0.6376, 0.8328], ["O", 0.0083, 0.6715, 0.8993], ["O", 0.1691, 0.8243, 0.9643], ["Hf", 0.6235, 0.617, 0.7554], ["O", 0.1642, 0.4848, 0.8971], ["Hf", 0.0725, 0.0838, 0.816], ["O", 0.8397, 0.1929, 0.6631], ["Hf", 0.6939, 0.775, 0.8637], ["O", 0.2351, 0.5217, 0.8419], ["N", 0.8683, 0.2838, 0.7836], ["Hf", 0.2817, 0.9304, 0.8127], ["O", 0.5147, 0.9943, 0.9606], ["O", 0.9167, 0.9199, 0.8402], ["O", 0.835, 0.1676, 0.9609], ["Hf", 0.7908, 0.392, 0.7538], ["O", 0.0013, 0.497, 0.9626], ["O", 0.3285, 0.1651, 0.9629], ["O", 0.193, 0.0707, 0.8528], ["Hf", 0.0309, 0.8745, 0.8722], ["Hf", 0.8513, 0.1623, 0.8738], ["Hf", 0.5539, 0.4565, 0.8159], ["O", 0.9997, 0.9883, 0.9615], ["O", 0.0233, 0.2136, 0.7195], ["Hf", 0.6564, 0.1799, 0.9316], ["N", 0.4637, 0.0756, 0.8377], ["N", 0.5971, 0.2926, 0.7827], ["O", 0.9491, 0.5129, 0.7191], ["Hf", 0.8362, 0.9907, 0.9311], ["O", 0.5694, 0.6508, 0.7096], ["O", 0.5049, 0.134, 0.8985], ["Hf", 0.6529, 0.0565, 0.6933], ["N", 0.4495, 0.4391, 0.7764], ["Hf", 0.034, 0.3741, 0.9326], ["O", 0.3591, 0.3602, 0.7125], ["Hf", 0.8458, 0.1212, 0.7549], ["O", 0.006, 0.5168, 0.6622], ["N", 0.5276, 0.7215, 0.7708], ["N", 0.3137, 0.8045, 0.7808], ["Hf", 0.3856, 0.6543, 0.8061], ["Hf", 0.9386, 0.6699, 0.8151], ["O", 0.6927, 0.965, 0.8516], ["O", 0.4836, 0.195, 0.7163], ["O", 0.5475, 0.7243, 0.8956], ["Hf", 0.1883, 0.1704, 0.9337], ["O", 0.6724, 0.8456, 0.961], ["Hf", 0.2054, 0.3497, 0.8685], ["O", 0.4964, 0.031, 0.6608], ["O", 0.6704, 0.4725, 0.7292], ["O", 0.6102, 0.3819, 0.8569], ["N", 0.6587, 0.0227, 0.7815], ["O", 0.6669, 0.3442, 0.662], ["Hf", 0.161, 0.184, 0.6931], ["O", 0.3508, 0.6755, 0.6614], ["O", 0.6698, 0.8797, 0.6622], ["N", 0.0067, 0.1744, 0.9064], ["Hf", 0.3197, 0.9876, 0.6987], ["O", 0.3593, 0.3428, 0.8405], ["N", 0.2098, 0.0791, 0.7263], ["Hf", 0.0014, 0.677, 0.6888], ["O", 0.3465, 0.8182, 0.8989], ["O", 0.7411, 0.6168, 0.7937], ["Hf", 0.5496, 0.3776, 0.6924], ["N", 0.1346, 0.8006, 0.8447], ["O", 0.8388, 0.6716, 0.9628], ["Hf", 0.1902, 0.663, 0.8683], ["O", 0.0003, 0.0132, 0.666], ["N", 0.8349, 0.6896, 0.6675], ["O", 0.3818, 0.7912, 0.8408], ["N", 0.8394, 0.3253, 0.9056], ["O", 0.3175, 0.2846, 0.8988], ["N", 0.1694, 0.3599, 0.6667], ["Hf", 0.4793, 0.7996, 0.9323], ["N", 0.1567, 0.3145, 0.9599], ["O", 0.2003, 0.5135, 0.7831], ["N", 0.346, 0.6571, 0.9602]]}, "structure_after_r2scan": {"lattice_angstrom": [[9.228, 5.328, 0.0], [-9.228, 5.328, 0.0], [0.0, 0.0, 43.83]], "sites_fractional": [["Si", 0.9998, 0.505, 0.6249], ["Si", 0.1654, 0.8352, 0.6252], ["Si", 0.9996, 0.0033, 0.6268], ["Si", 0.1665, 0.3398, 0.6271], ["Si", 0.336, 0.6701, 0.6248], ["Si", 0.3323, 0.169, 0.6257], ["Si", 0.497, 0.4998, 0.6238], ["Si", 0.6651, 0.8424, 0.6244], ["Si", 0.4978, 0.0057, 0.6242], ["Si", 0.6674, 0.3361, 0.6244], ["Si", 0.8305, 0.67, 0.6265], ["Si", 0.8347, 0.1729, 0.6249], ["C", 0.1677, 0.6701, 0.6113], ["C", 0.3301, 0.0023, 0.611], ["C", 0.166, 0.1706, 0.6123], ["C", 0.3321, 0.502, 0.6103], ["C", 0.4988, 0.8388, 0.6104], ["C", 0.4992, 0.3338, 0.6105], ["C", 0.6644, 0.6713, 0.6117], ["C", 0.8353, 0.0052, 0.6112], ["C", 0.6673, 0.1695, 0.6105], ["C", 0.8331, 0.5044, 0.611], ["C", 0.999, 0.8363, 0.6118], ["C", 0.0006, 0.3384, 0.6113], ["Si", 0.1668, 0.6671, 0.568], ["Si", 0.3323, 0.0002, 0.5678], ["Si", 0.1665, 0.1674, 0.5686], ["Si", 0.3326, 0.4998, 0.5677], ["Si", 0.4997, 0.8341, 0.5676], ["Si", 0.4994, 0.3328, 0.5677], ["Si", 0.6664, 0.6676, 0.5681], ["Si", 0.8341, 0.001, 0.568], ["Si", 0.667, 0.167, 0.5677], ["Si", 0.8334, 0.5009, 0.568], ["Si", 0.9998, 0.8339, 0.5684], ["Si", 0.0003, 0.3342, 0.5681], ["C", 0.1667, 0.5, 0.5535], ["C", 0.3333, 0.8333, 0.5535], ["C", 0.1667, 1.0, 0.5535], ["C", 0.3333, 0.3333, 0.5535], ["C", 0.5, 0.6667, 0.5535], ["C", 0.5, 0.1667, 0.5535], ["C", 0.6667, 0.5, 0.5535], ["C", 0.8333, 0.8333, 0.5535], ["C", 0.6667, 1.0, 0.5535], ["C", 0.8333, 0.3333, 0.5535], ["C", 0.0, 0.6667, 0.5535], ["C", 0.0, 0.1667, 0.5535], ["Si", 0.1667, 0.5, 0.5103], ["Si", 0.3333, 0.8333, 0.5103], ["Si", 0.1667, 1.0, 0.5103], ["Si", 0.3333, 0.3333, 0.5103], ["Si", 0.5, 0.6667, 0.5103], ["Si", 0.5, 0.1667, 0.5103], ["Si", 0.6667, 0.5, 0.5103], ["Si", 0.8333, 0.8333, 0.5103], ["Si", 0.6667, 1.0, 0.5103], ["Si", 0.8333, 0.3333, 0.5103], ["Si", 0.0, 0.6667, 0.5103], ["Si", 0.0, 0.1667, 0.5103], ["C", 0.1667, 0.6667, 0.496], ["C", 0.3333, 0.0, 0.496], ["C", 0.1667, 0.1667, 0.496], ["C", 0.3333, 0.5, 0.496], ["C", 0.5, 0.8333, 0.496], ["C", 0.5, 0.3333, 0.496], ["C", 0.6667, 0.6667, 0.496], ["C", 0.8333, 0.0, 0.496], ["C", 0.6667, 0.1667, 0.496], ["C", 0.8333, 0.5, 0.496], ["C", 0.0, 0.8333, 0.496], ["C", 0.0, 0.3333, 0.496], ["Si", 0.1667, 0.6667, 0.4529], ["Si", 0.3333, 0.0, 0.4529], ["Si", 0.1667, 0.1667, 0.4529], ["Si", 0.3333, 0.5, 0.4529], ["Si", 0.5, 0.8333, 0.4529], ["Si", 0.5, 0.3333, 0.4529], ["Si", 0.6667, 0.6667, 0.4529], ["Si", 0.8333, 0.0, 0.4529], ["Si", 0.6667, 0.1667, 0.4529], ["Si", 0.8333, 0.5, 0.4529], ["Si", 0.0, 0.8333, 0.4529], ["Si", 0.0, 0.3333, 0.4529], ["C", 1.0, 0.5, 0.4387], ["C", 0.1667, 0.8333, 0.4387], ["C", 0.0, 0.0, 0.4387], ["C", 0.1667, 0.3333, 0.4387], ["C", 0.3333, 0.6667, 0.4387], ["C", 0.3333, 0.1667, 0.4387], ["C", 0.5, 0.5, 0.4387], ["C", 0.6667, 0.8333, 0.4387], ["C", 0.5, 1.0, 0.4387], ["C", 0.6667, 0.3333, 0.4387], ["C", 0.8333, 0.6667, 0.4387], ["C", 0.8333, 0.1667, 0.4387], ["Si", 1.0, 0.5, 0.3955], ["Si", 0.1667, 0.8333, 0.3955], ["Si", 0.0, 0.0, 0.3955], ["Si", 0.1667, 0.3333, 0.3955], ["Si", 0.3333, 0.6667, 0.3955], ["Si", 0.3333, 0.1667, 0.3955], ["Si", 0.5, 0.5, 0.3955], ["Si", 0.6667, 0.8333, 0.3955], ["Si", 0.5, 1.0, 0.3955], ["Si", 0.6667, 0.3333, 0.3955], ["Si", 0.8333, 0.6667, 0.3955], ["Si", 0.8333, 0.1667, 0.3955], ["C", 0.1667, 0.6667, 0.3811], ["C", 0.3333, 0.0, 0.3811], ["C", 0.1667, 0.1667, 0.3811], ["C", 0.3333, 0.5, 0.3811], ["C", 0.5, 0.8333, 0.3811], ["C", 0.5, 0.3333, 0.3811], ["C", 0.6667, 0.6667, 0.3811], ["C", 0.8333, 0.0, 0.3811], ["C", 0.6667, 0.1667, 0.3811], ["C", 0.8333, 0.5, 0.3811], ["C", 0.0, 0.8333, 0.3811], ["C", 0.0, 0.3333, 0.3811], ["H", 0.1667, 0.6667, 0.3566], ["H", 0.3333, 0.0, 0.3566], ["H", 0.1667, 0.1667, 0.3566], ["H", 0.3333, 0.5, 0.3566], ["H", 0.5, 0.8333, 0.3566], ["H", 0.5, 0.3333, 0.3566], ["H", 0.6667, 0.6667, 0.3566], ["H", 0.8333, 0.0, 0.3566], ["H", 0.6667, 0.1667, 0.3566], ["H", 0.8333, 0.5, 0.3566], ["H", 0.0, 0.8333, 0.3566], ["H", 0.0, 0.3333, 0.3566], ["Si", 0.0029, 0.5, 0.999], ["Si", 0.1729, 0.8312, 0.0022], ["Si", 0.9987, 0.9958, 0.0008], ["Si", 0.1655, 0.3242, 0.9977], ["Si", 0.3327, 0.6597, 0.9984], ["Si", 0.3308, 0.1595, 0.0001], ["Si", 0.4978, 0.496, 0.0069], ["Si", 0.6637, 0.8307, 0.9996], ["Si", 0.5005, 0.9931, 0.999], ["Si", 0.6675, 0.3281, 0.9986], ["Si", 0.8371, 0.6642, 0.9995], ["Si", 0.8334, 0.1644, 0.999], ["C", 0.1677, 0.6619, 0.0149], ["C", 0.3381, 0.9988, 0.0148], ["C", 0.1658, 0.1614, 0.0147], ["C", 0.3303, 0.4927, 0.0144], ["C", 0.4989, 0.8281, 0.0144], ["C", 0.5004, 0.3295, 0.0135], ["C", 0.668, 0.6645, 0.0131], ["C", 0.8317, 0.9967, 0.0139], ["C", 0.6665, 0.1624, 0.0138], ["C", 0.8332, 0.4964, 0.0133], ["C", 0.0014, 0.8307, 0.0146], ["C", 0.0009, 0.3315, 0.0129], ["Si", 0.1669, 0.6655, 0.0574], ["Si", 0.3343, 0.9997, 0.0575], ["Si", 0.166, 0.1655, 0.0573], ["Si", 0.3318, 0.4984, 0.0578], ["Si", 0.4996, 0.833, 0.0571], ["Si", 0.4998, 0.3322, 0.0578], ["Si", 0.6672, 0.6669, 0.0578], ["Si", 0.8326, 0.0, 0.0571], ["Si", 0.667, 0.1657, 0.0569], ["Si", 0.8339, 0.4992, 0.0568], ["Si", 0.0005, 0.8329, 0.0575], ["Si", 0.0, 0.333, 0.0566], ["C", 0.1667, 0.5, 0.0717], ["C", 0.3333, 0.8333, 0.0717], ["C", 0.1667, 1.0, 0.0717], ["C", 0.3333, 0.3333, 0.0717], ["C", 0.5, 0.6667, 0.0717], ["C", 0.5, 0.1667, 0.0717], ["C", 0.6667, 0.5, 0.0717], ["C", 0.8333, 0.8333, 0.0717], ["C", 0.6667, 1.0, 0.0717], ["C", 0.8333, 0.3333, 0.0717], ["C", 0.0, 0.6667, 0.0717], ["C", 0.0, 0.1667, 0.0717], ["Si", 0.1667, 0.5, 0.1149], ["Si", 0.3333, 0.8333, 0.1149], ["Si", 0.1667, 1.0, 0.1149], ["Si", 0.3333, 0.3333, 0.1149], ["Si", 0.5, 0.6667, 0.1149], ["Si", 0.5, 0.1667, 0.1149], ["Si", 0.6667, 0.5, 0.1149], ["Si", 0.8333, 0.8333, 0.1149], ["Si", 0.6667, 1.0, 0.1149], ["Si", 0.8333, 0.3333, 0.1149], ["Si", 0.0, 0.6667, 0.1149], ["Si", 0.0, 0.1667, 0.1149], ["C", 0.1667, 0.6667, 0.1293], ["C", 0.3333, 0.0, 0.1293], ["C", 0.1667, 0.1667, 0.1293], ["C", 0.3333, 0.5, 0.1293], ["C", 0.5, 0.8333, 0.1293], ["C", 0.5, 0.3333, 0.1293], ["C", 0.6667, 0.6667, 0.1293], ["C", 0.8333, 0.0, 0.1293], ["C", 0.6667, 0.1667, 0.1293], ["C", 0.8333, 0.5, 0.1293], ["C", 0.0, 0.8333, 0.1293], ["C", 0.0, 0.3333, 0.1293], ["Si", 0.1667, 0.6667, 0.1723], ["Si", 0.3333, 0.0, 0.1723], ["Si", 0.1667, 0.1667, 0.1723], ["Si", 0.3333, 0.5, 0.1723], ["Si", 0.5, 0.8333, 0.1723], ["Si", 0.5, 0.3333, 0.1723], ["Si", 0.6667, 0.6667, 0.1723], ["Si", 0.8333, 0.0, 0.1723], ["Si", 0.6667, 0.1667, 0.1723], ["Si", 0.8333, 0.5, 0.1723], ["Si", 0.0, 0.8333, 0.1723], ["Si", 0.0, 0.3333, 0.1723], ["C", 1.0, 0.5, 0.1866], ["C", 0.1667, 0.8333, 0.1866], ["C", 0.0, 0.0, 0.1866], ["C", 0.1667, 0.3333, 0.1866], ["C", 0.3333, 0.6667, 0.1866], ["C", 0.3333, 0.1667, 0.1866], ["C", 0.5, 0.5, 0.1866], ["C", 0.6667, 0.8333, 0.1866], ["C", 0.5, 1.0, 0.1866], ["C", 0.6667, 0.3333, 0.1866], ["C", 0.8333, 0.6667, 0.1866], ["C", 0.8333, 0.1667, 0.1866], ["Si", 1.0, 0.5, 0.2298], ["Si", 0.1667, 0.8333, 0.2298], ["Si", 0.0, 0.0, 0.2298], ["Si", 0.1667, 0.3333, 0.2298], ["Si", 0.3333, 0.6667, 0.2298], ["Si", 0.3333, 0.1667, 0.2298], ["Si", 0.5, 0.5, 0.2298], ["Si", 0.6667, 0.8333, 0.2298], ["Si", 0.5, 1.0, 0.2298], ["Si", 0.6667, 0.3333, 0.2298], ["Si", 0.8333, 0.6667, 0.2298], ["Si", 0.8333, 0.1667, 0.2298], ["C", 0.1667, 0.6667, 0.2442], ["C", 0.3333, 0.0, 0.2442], ["C", 0.1667, 0.1667, 0.2442], ["C", 0.3333, 0.5, 0.2442], ["C", 0.5, 0.8333, 0.2442], ["C", 0.5, 0.3333, 0.2442], ["C", 0.6667, 0.6667, 0.2442], ["C", 0.8333, 0.0, 0.2442], ["C", 0.6667, 0.1667, 0.2442], ["C", 0.8333, 0.5, 0.2442], ["C", 0.0, 0.8333, 0.2442], ["C", 0.0, 0.3333, 0.2442], ["H", 0.1667, 0.6667, 0.2686], ["H", 0.3333, 0.0, 0.2686], ["H", 0.1667, 0.1667, 0.2686], ["H", 0.3333, 0.5, 0.2686], ["H", 0.5, 0.8333, 0.2686], ["H", 0.5, 0.3333, 0.2686], ["H", 0.6667, 0.6667, 0.2686], ["H", 0.8333, 0.0, 0.2686], ["H", 0.6667, 0.1667, 0.2686], ["H", 0.8333, 0.5, 0.2686], ["H", 0.0, 0.8333, 0.2686], ["H", 0.0, 0.3333, 0.2686], ["N", 0.9659, 0.4938, 0.8422], ["O", 0.8274, 0.8293, 0.899], ["Hf", 0.9765, 0.3446, 0.6956], ["O", 0.0982, 0.9134, 0.9156], ["Hf", 0.39, 0.219, 0.7558], ["O", 0.8038, 0.6262, 0.8581], ["O", 0.6585, 0.3117, 0.9619], ["O", 0.8821, 0.7702, 0.725], ["N", 0.7783, 0.2164, 0.7217], ["N", 0.6721, 0.9966, 0.9091], ["O", 0.7552, 0.2277, 0.8478], ["Hf", 0.3435, 0.5247, 0.6914], ["O", 0.2569, 0.074, 0.7885], ["N", 0.0138, 0.1998, 0.839], ["Hf", 0.3975, 0.1739, 0.867], ["Hf", 0.1349, 0.613, 0.7524], ["O", 0.1636, 0.8301, 0.6636], ["Hf", 0.8056, 0.4275, 0.8723], ["O", 0.4847, 0.4824, 0.661], ["Hf", 0.0614, 0.8976, 0.7496], ["O", 0.7403, 0.9404, 0.7199], ["N", 0.9558, 0.5392, 0.7791], ["Hf", 0.4889, 0.8553, 0.7562], ["N", 0.147, 0.7866, 0.7255], ["O", 0.0476, 0.8375, 0.7947], ["O", 0.3316, 0.1667, 0.6641], ["Hf", 0.7516, 0.7837, 0.6928], ["O", 0.9725, 0.0276, 0.7735], ["N", 0.4594, 0.9097, 0.7142], ["Hf", 0.0259, 0.7169, 0.9387], ["O", 0.1841, 0.511, 0.7179], ["Hf", 0.6452, 0.1435, 0.8073], ["Hf", 0.4936, 0.9291, 0.8709], ["Hf", 0.0151, 0.3801, 0.8119], ["O", 0.5301, 0.6028, 0.8324], ["O", 0.9965, 0.6262, 0.8974], ["O", 0.1856, 0.8292, 0.9656], ["Hf", 0.5985, 0.5792, 0.7558], ["O", 0.1528, 0.4553, 0.8973], ["Hf", 0.0526, 0.0457, 0.8163], ["O", 0.8361, 0.1842, 0.6627], ["Hf", 0.6759, 0.7455, 0.8628], ["O", 0.2186, 0.4856, 0.8418], ["N", 0.8515, 0.2571, 0.7835], ["Hf", 0.2647, 0.8987, 0.8132], ["O", 0.5105, 0.9836, 0.9614], ["O", 0.8972, 0.8823, 0.8396], ["O", 0.8317, 0.1636, 0.9608], ["Hf", 0.7781, 0.3683, 0.7532], ["O", 0.0065, 0.5094, 0.9606], ["O", 0.3243, 0.1534, 0.9633], ["O", 0.1722, 0.0346, 0.8539], ["Hf", 0.0103, 0.8371, 0.8737], ["Hf", 0.836, 0.1313, 0.8738], ["Hf", 0.5352, 0.4214, 0.8162], ["O", 0.9895, 0.9925, 0.963], ["O", 0.0202, 0.2022, 0.7195], ["Hf", 0.6466, 0.1614, 0.9315], ["N", 0.4475, 0.0438, 0.8379], ["N", 0.5818, 0.2637, 0.7827], ["O", 0.9404, 0.4993, 0.7195], ["Hf", 0.8271, 0.9619, 0.9308], ["O", 0.5646, 0.6334, 0.7103], ["O", 0.4908, 0.1065, 0.899], ["Hf", 0.6528, 0.0369, 0.693], ["N", 0.4291, 0.4071, 0.7768], ["Hf", 0.0226, 0.3494, 0.9325], ["O", 0.3522, 0.3464, 0.7125], ["Hf", 0.8413, 0.1003, 0.7544], ["O", 0.9996, 0.5123, 0.6629], ["N", 0.5072, 0.6896, 0.77], ["N", 0.3023, 0.7756, 0.782], ["Hf", 0.3687, 0.6206, 0.8059], ["Hf", 0.922, 0.6406, 0.8146], ["O", 0.6763, 0.9359, 0.8517], ["O", 0.4784, 0.1751, 0.7159], ["O", 0.5315, 0.7035, 0.8953], ["Hf", 0.1743, 0.1433, 0.9351], ["O", 0.6651, 0.8311, 0.9617], ["Hf", 0.1883, 0.3137, 0.8689], ["O", 0.494, 0.0183, 0.6613], ["O", 0.6557, 0.4471, 0.7289], ["O", 0.5941, 0.3495, 0.8567], ["N", 0.6497, 0.996, 0.7806], ["O", 0.6637, 0.336, 0.6615], ["Hf", 0.1542, 0.1706, 0.6929], ["O", 0.3487, 0.6668, 0.6617], ["O", 0.6692, 0.8679, 0.662], ["N", 0.9985, 0.1534, 0.907], ["Hf", 0.3202, 0.968, 0.6982], ["O", 0.3401, 0.3049, 0.8401], ["N", 0.2068, 0.0625, 0.7248], ["Hf", 0.99, 0.6711, 0.6913], ["O", 0.3284, 0.7905, 0.8997], ["O", 0.7212, 0.5845, 0.7933], ["Hf", 0.535, 0.3548, 0.691], ["N", 0.1183, 0.7678, 0.845], ["O", 0.8516, 0.6734, 0.9622], ["Hf", 0.1763, 0.63, 0.8678], ["O", 0.0014, 0.0086, 0.6647], ["N", 0.8294, 0.6775, 0.6656], ["O", 0.3674, 0.7582, 0.8415], ["N", 0.8299, 0.3002, 0.9053], ["O", 0.3001, 0.2472, 0.899], ["N", 0.1656, 0.3496, 0.6667], ["Hf", 0.4699, 0.7824, 0.9323], ["N", 0.156, 0.303, 0.9593], ["O", 0.1839, 0.4824, 0.783], ["N", 0.3374, 0.6446, 0.9608]]}, "definitions": "The barrier for holes is the channel's valence edge less the insulator's, and that for electrons is the insulator's conduction edge less the channel's. By our own rule, the glass's valence edge passes over one filled level for every 20 anions, which in oxides usually puts it 0.2 to 0.7 eV under the highest, and with nitrogen can put it further. Its conduction edge passes over up to as many empty levels that are spread over fewer than ten atoms.", "run_times": ["r²SCAN and HSE06 on the channel's crystal (8 atoms): 8 s on 16 vCPUs (Intel Xeon).", "melt, quench and vibrations of the glass with PET-MAD, 6 runs (104 atoms): 945 to 2,884 s each on 4 vCPUs (AMD EPYC, Intel Xeon).", "r²SCAN relaxation of the glass in the DFT code, 6 runs (104 atoms): 218 to 362 s each on 16 vCPUs (AMD EPYC, Intel Xeon).", "levels of the glass in the DFT code, once with HSE06 and twice with dielectric-dependent PBE0, 6 runs (104 atoms): 527 to 971 s each on 16 vCPUs (AMD EPYC, Intel Xeon).", "melt and quench of the insulator on the channel with PET-MAD, 10 runs (277 atoms): 657 to 1,620 s each on 16 vCPUs (AMD EPYC, Intel Xeon).", "r²SCAN relaxation of the stack in the DFT code, 10 runs (373 atoms): 252 to 827 s each on 16 vCPUs (AMD EPYC, Intel Xeon)."]}